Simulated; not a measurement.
{"formula": "Pu2AsCl2", "space_group": "P-3m1", "property": "relaxed structure and formation energy", "method": {"name": "r²SCAN+rVV10", "program": "dft", "known_error": "On compounds of Pa to Cm in our tests, with or without rVV10, it missed over 50 measured formation enthalpies by 0.07 to 0.08 eV per atom and 147 volumes by 2.2% on average."}, "notes": ["A learned potential took the relaxation's first steps, and DFT finished it. No distortion of lower symmetry was looked for, except any that an order of spins or orbitals brings, so the crystal may be unstable against one.", "The values with spin–orbit coupling rest on a further run, with no atom moved and the spins started along c. All the others leave it out. With Pa to Cm we haven't tested the coupling's effect on the formation energy against measurement, and it can differ much between functionals and between programs.", "The hull is built from a list of measured and predicted phases of these elements, in the same method. Most of those were relaxed by a learned potential and then loosely by DFT, which in a few left the potential's cell as it was.", "In our tests the cohesive energies of Th to Cm missed by up to 1 eV per atom.", "The density takes Pu's mass number as 244.", "The states at the Fermi level are averaged over about 0.1 eV.", "Our list of phases has no other structure of this formula, so none was compared.", "A partly filled 5f shell has several states in r²SCAN, and a calculation can end in one that is up to 0.1 eV per atom above the lowest, with another gap and another ranking of the magnetic orders. In our tests, r²SCAN's volumes for metals with moments on plutonium ran from 6% too small to 10% too large.", "The moments on plutonium are the spins alone, without the orbital moment, which opposes the spin and is usually as large or larger. The real moments on plutonium, and their order, may be quite different, and in many such metals they vanish. With five 5f electrons plutonium's real moment is about 1 μB at most, and with six it is zero, so a larger spin here doesn't mean a larger real moment.", "Plutonium has no stable isotope, so this crystal is radioactive.", "DFT can miss strong correlation in the 5f bands of plutonium, so the real states at the Fermi level may be quite different.", "Without a U, r²SCAN+rVV10 can turn an insulating oxide or halide with moments into a metal.", "r²SCAN+rVV10 can give a metal moments that are too large, or that the real one lacks, and can choose the wrong order."], "caution": "Some of these results are doubtful; see the notes after them.", "structure": {"cell": {"a": 4.253, "c": 8.686}, "sites": [["Pu", "2d", "1/3", "2/3", 0.1901], ["As", "1a", 0, 0, 0], ["Cl", "2d", "1/3", "2/3", 0.6423]], "relaxed_in": "r²SCAN+rVV10", "before_relaxation": {"source": "a calculated one from the Alexandria database", "space_group": "P-3m1", "cell": {"a": 4.152, "c": 9.739}, "sites": [["Pu", "2d", "1/3", "2/3", 0.1724], ["As", "1a", 0, 0, 0], ["Cl", "2d", "1/3", "2/3", 0.6714]]}}, "values": {"formation_energy_eV_per_atom": -1.943, "energy_above_hull_meV_per_atom": 43, "cohesive_energy_eV_per_atom": 4.56, "band_gap_eV": 0.0, "states_at_fermi_level_per_eV_per_atom": 1.17, "unenhanced_sommerfeld_coefficient_mJ_per_K2_per_mol_of_atoms": 2.76, "density_g_per_cm3": 7.74, "volume_Å3_per_atom": 27.21, "magnetic_order": "ferromagnetic", "kind_of_order_is_decided_in_this_method": false, "net_moment_μB_per_formula_unit": 11.0, "formation_energy_with_spin_orbit_eV_per_atom": -1.884, "band_gap_with_spin_orbit_eV": 0.0, "states_at_fermi_level_with_spin_orbit_per_eV_per_atom": 1.3, "dimensions_of_bonding": 2, "is_polar": false, "nearest_neighbours_Å": {"Pu–Cl": 2.85, "Pu–As": 2.96}, "neighbours": {"Pu": "3 Cl at 2.85 Å and 3 As at 2.96 Å [PuCl₃As₃ octahedron, angles 86 to 96°]", "As": "6 Pu at 2.96 Å", "Cl": "3 Pu at 2.85 Å"}, "lowest_mixture_of_other_formulas": [{"formula": "Pu2Cl5", "space_group": "C2/c", "share_of_atoms": 0.525, "formation_energy_eV_per_atom": -2.505, "structure_is_from": "OQMD"}, {"formula": "Pu6As5Cl", "space_group": "C2/m", "share_of_atoms": 0.3, "formation_energy_eV_per_atom": -1.488, "structure_is_from": "Alexandria"}, {"formula": "Pu4As3", "space_group": "I-43d", "share_of_atoms": 0.175, "formation_energy_eV_per_atom": -1.283, "structure_is_by_analogy": true}], "energy_above_that_mixture_meV_per_atom": 43}, "notes_on_the_results": {"notes": ["Through its 3 As and 3 Cl, Pu shares edges with 9 Pu, and corners with 3 Pu (Pu–As–Pu 180°).", "The strongest bonds, judged by their lengths, form layers, and the shortest contact between those is Cl–Cl at 3.48 Å.", "The formation energy is relative to distorted δ-Pu (not its usual form, antiferromagnetic in r²SCAN+rVV10, unlike the real metal), grey As and Cl₂ molecules.", "The magnetic order is undecided, since the lowest states are too close to rank with confidence.", "A distortion to a lower symmetry strains the crystal by up to 0.7% and shifts atoms by up to 0.01 Å, which is averaged out in the structure that is given."]}, "run_times": {"relaxation_and_ground_state": ["The learned potential PET-OMat, first guess at the structure, which DFT may not use (5 atoms): 13 s on 4 vCPUs (Intel Xeon).", "r²SCAN+rVV10 single point, 18 runs (spin-polarised): from 35 s (5 atoms, 108 k-points, light settings) to 7.5 min (5 atoms, 240 k-points, light settings) on 4 vCPUs (Intel Xeon), summing to 59 min.", "r²SCAN+rVV10 single point, 12 runs (10 atoms, spin-polarised): from 23 s (144 k-points, light settings) to 1.8 min (441 k-points) on 16 vCPUs, summing to 11 min.", "r²SCAN+rVV10 relaxation, 3 runs (5 atoms, spin-polarised): from 2.1 min (375 k-points, 4 steps) to 7.4 min (243 k-points, 12 steps) on 4 vCPUs (Intel Xeon), summing to 13 min.", "r²SCAN+rVV10 relaxation, 7 runs (spin-polarised): from 35 s (10 atoms, 441 k-points, 2 steps) to 29 min (5 atoms, 720 k-points, 12 steps) on 16 vCPUs, summing to 63 min.", "r²SCAN+rVV10 relaxation (10 atoms, 384 k-points, spin-polarised, 5 steps): 11 min on 32 vCPUs (Intel Xeon).", "r²SCAN+rVV10 relaxation, with its SCF unconverged, 3 runs (spin-polarised): from 76 s (5 atoms, 288 k-points) to 2.9 min (10 atoms, 384 k-points) on 16 vCPUs (Intel Xeon), summing to 6.7 min.", "r²SCAN+rVV10 single point with band energies, 2 runs (5 atoms, 720 k-points, spin-polarised): 2.0 min (bands at 465 k-points) and 5.2 min (bands at 11 k-points) on 16 vCPUs.", "r²SCAN+rVV10 single point with density of states (5 atoms, 144 k-points, 1,152-point k-mesh for the density of states, spin-polarised): 1.7 min on 16 vCPUs (Intel Xeon).", "r²SCAN+rVV10+SOC single point with density of states (5 atoms, 144 k-points, 1,152-point k-mesh for the density of states): 7.7 min on 16 vCPUs (AMD EPYC).", "Together these used 37 vCPU-hours."]}}